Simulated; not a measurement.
{"title": "CF₄ breaking its C–F bond, on bare RuO₂(110)", "sort": "an etchant's dissociation", "process": "chemical etching, by neutral molecules or atoms in a vacuum, with no ions, light or solvent", "equation": "the surface + CF₄(g) → CF₃ (on 1 Ru) + F (on 1 Ru), where the CF₃ is held only through its F, with no bond from its C to the surface", "notation": "A star marks an atom that is bound to the rest of the solid, a dot a dangling bond, and (g) one molecule or atom in the gas.", "surface": "bare RuO₂(110).", "molecules": ["CF₄, carbon tetrafluoride"], "series": [{"series": "A molecule breaks one of its bonds on a bare surface (the surface: bare RuO₂(110))", "what_changes": "the etchant", "here": "CF₄"}, {"series": "A molecule breaks one of its bonds on a bare surface (the etchant: CF₄)", "what_changes": "the surface and its site", "here": "bare RuO₂(110)"}], "method": {"slab": "The slab was cut from the bulk crystal, with 3 trilayers. The lowest is held at the bulk's places. For this record DFT relaxed all but the 36 held atoms of the slab's 108 (Ru₃₆O₇₂), in a periodic cell of 11.25 by 11.25 Å at 112° (1.18 nm²) that is 25 Å high.", "dft": "Plane-wave PAW DFT, with a cutoff of 570 eV (around which the plane waves fade out), a 3×3 mesh of k-points centred on Γ, Gaussian smearing of 0.2 eV and a dipole correction. Each gas is one molecule in a box, at the same cutoff. Structures were converged on r²SCAN+rVV10's own forces, to 0.03 eV/Å unless a doubt says otherwise, by our optimiser, in which a learned potential only chooses the next point. Each energy is then a single point with a search for lower electronic states, magnetic ones included. That search keeps the metal's magnetic order.", "search": "Paths were searched with the potential PET-MAD (PET-MAD-S 1.6, learned from r²SCAN without spin), with D3(BJ) added. From 3 choices of reacting atoms it relaxed 99 poses with the bonds half made, tried to climb from 16 of them to saddles, and drove the bonds from 10 other starts, and found 16 paths, repeats included. The choices were of these sorts: with only F drawn to Ru; with F drawn to Ru and C to O; with F drawn to Ru and C to Ru. 6 of the lowest paths were then tried in DFT. The record gives one that runs downhill from the gas if there is one, and otherwise the lowest, preferring those without side reactions. Each saddle has a negative curvature in DFT, and was followed down on both sides. A lower path, or another reaction altogether, may exist. Any barrier between the gas and the path's start wasn't searched for in DFT. Beside those counts, a second search from 34 new starts, with another learned potential, offered DFT two further paths. The path that is given came from it. The lowest product was sought from poses of the whole gas, and then by 388 relaxations in another learned potential, with the fragments set down at random sites or as in like cases' products. DFT relaxed 3 of the forms that those searches gave. The times that are listed leave out those searches' runs on the potentials.", "zero_point_terms": "They are harmonic, from the vibrations of 15 atoms at and around the reacting bonds, with all the others held.", "warnings": "The optimiser's points go through the program's interface for dynamics, which can warn of a trajectory's energy whenever the search jumps to an unrelated structure. A real change of electronic state at a given structure shows against its single point, and is then listed as a doubt."}, "known_errors": ["This sort of step hasn't been checked against measurements. Where 17 saddles from the same search were set against experiments, mostly for small molecules on silicon and metals, r²SCAN+rVV10's energy from the gas was off by 0.38 eV on average (70% of their mean size), and too low in 16. In a related check of 14 measured bonds of H, O, Cl and I atoms to metals, r²SCAN+rVV10 overbound by a mean 12% (28% in the four with a halogen), where RPBE erred by 5%.", "In a random 44 steps with a whole barrier, a harder search from another seed moved that by a mean 0.04 eV (3%), and lowered no highest saddle by over 0.05 eV, but in two it found only a barrier 0.3 or 0.5 eV (5 or 48%) higher. Of eight with a partial or stray path, it lowered one by 1.05 eV (75% of those barriers' mean). Of 11 with no barrier, it gave a saddle in one. ", "Energies are electronic ones, extrapolated to no smearing, with no zero-point, thermal or entropy terms and no spin–orbit coupling. They hold for this slab and coverage, and the slab's size wasn't varied for this case."], "reacting_bonds": {"mechanism_searched": "One C–F bond parts. The halves were drawn towards open atoms of the surface, but are free to end anywhere, or to part further.", "site_and_mechanism": "with F drawn to Ru and C to Ru", "bonds_to_break": ["F110–C109"], "pairs_that_the_search_drew_together": ["Ru79–F110", "Ru80–C109"]}, "outcome": "One saddle was found on the path. The lowest product found with no other bond of the gas parted is CF₃ (on 1 O and 1 Ru) + F (on 1 Ru).", "values": [{"quantity": "barrier", "definition": "The energy of the saddle less that of the path's start.", "eV": {"r²SCAN+rVV10": 1.55, "rev-vdW-DF2": 1.45, "RPBE": 1.61}, "agreement": "The slab's 2 methods with dispersion span 0.10 eV, or 6% of r²SCAN+rVV10's value.", "zero_point_term_to_add_eV": {"r²SCAN+rVV10": -0.07}}, {"quantity": "saddle's energy from the gas", "definition": "The energy of the saddle less that of the reactants apart. It's negative where the saddle lies below the gas's level.", "eV": {"r²SCAN+rVV10": 1.03, "rev-vdW-DF2": 1.11, "RPBE": 1.91}, "zero_point_term_to_add_eV": {"r²SCAN+rVV10": -0.04}}, {"quantity": "reverse barrier", "definition": "The energy of the saddle less that of the path's end.", "eV": {"r²SCAN+rVV10": 0.09, "rev-vdW-DF2": -0.02, "RPBE": 0.06}, "zero_point_term_to_add_eV": {"r²SCAN+rVV10": 0.0}}, {"quantity": "largest rise", "definition": "Each method's own largest rise from one state to a later one, between the reactants and the products, among the states that it calculated. In r²SCAN+rVV10 it's from the path's start to the saddle.", "eV": {"r²SCAN+rVV10": 1.55, "rev-vdW-DF2": 1.47, "RPBE": 1.91}, "agreement": "The slab's 2 methods with dispersion span 0.08 eV, or 5% of r²SCAN+rVV10's value.", "zero_point_term_to_add_eV": {"r²SCAN+rVV10": -0.07}}, {"quantity": "adsorption energy", "definition": "The energy of the path's start less that of the reactants apart. It's negative where the gas binds, before it reacts. Only places near the reacting sites were searched.", "eV": {"r²SCAN+rVV10": -0.52, "rev-vdW-DF2": -0.34, "RPBE": 0.3}, "zero_point_term_to_add_eV": {"r²SCAN+rVV10": 0.03}}, {"quantity": "reaction energy", "definition": "The energy of the path's end less that of the reactants apart. It's negative where the step releases energy. The product is the minimum in which this path ends, and may not be the lowest.", "eV": {"r²SCAN+rVV10": 0.94, "rev-vdW-DF2": 1.13, "RPBE": 1.85}, "zero_point_term_to_add_eV": {"r²SCAN+rVV10": -0.04}}, {"quantity": "reaction energy to the lowest product found", "definition": "The energy of the same bond's splitting, to the lowest product of a separate search over sites and conformers, which a learned potential proposed and DFT relaxed. No path to that product was calculated. This case's series take this value. In it C109 is bonded to O103, F111, F112 and F113; F110 is bonded to Ru79.", "eV": {"r²SCAN+rVV10": -2.04, "rev-vdW-DF2": -1.68, "RPBE": -0.74}}], "rate_constants": {"about": "log₁₀ of rates in s⁻¹ over one saddle at one site, by harmonic transition-state theory. Each takes its method's energies, and r²SCAN+rVV10's quantum vibrations of the atoms that the zero-point terms cover, with those under 50 cm⁻¹ raised to that. The spread is that of the methods with dispersion. It isn't the whole error, since tunnelling, other paths, anharmonic motion and the other atoms' entropy are left out. None is given where a barrier is too low for the theory, or from a molecule that the method binds by under 3kT. They haven't been checked against measurements, and aren't rates of growth or etching.", "tables": [{"of": "From the gas over the saddle. It's for a free site and an ideal gas at 1 Torr, and holds while adsorbed molecules mostly desorb again. None is given where they would mostly fill the site.", "rates": [{"celsius": 25, "log10_per_second": {"r²SCAN+rVV10": -15.3, "rev-vdW-DF2": -16.6, "RPBE": -30.1}, "spread_in_decades": 1.3}, {"celsius": 250, "log10_per_second": {"r²SCAN+rVV10": -7.6, "rev-vdW-DF2": -8.4, "RPBE": -16.1}, "spread_in_decades": 0.8}, {"celsius": 600, "log10_per_second": {"r²SCAN+rVV10": -3.3, "rev-vdW-DF2": -3.8, "RPBE": -8.4}, "spread_in_decades": 0.5}]}, {"of": "From the path's start over the saddle. The molecule can desorb instead, so this doesn't rank gases by how readily they react.", "rates": [{"celsius": 25, "log10_per_second": {"r²SCAN+rVV10": -12.8, "rev-vdW-DF2": -10.9, "RPBE": null}, "spread_in_decades": 1.9}, {"celsius": 250, "log10_per_second": {"r²SCAN+rVV10": -1.8, "rev-vdW-DF2": -0.7, "RPBE": null}, "spread_in_decades": 1.1}, {"celsius": 600, "log10_per_second": {"r²SCAN+rVV10": 4.1, "rev-vdW-DF2": 4.7, "RPBE": null}, "spread_in_decades": 0.6}]}, {"of": "Backwards from the path's end over the saddle.", "rates": [{"celsius": 25, "log10_per_second": {"r²SCAN+rVV10": 10.5, "rev-vdW-DF2": null, "RPBE": 11.1}}, {"celsius": 250, "log10_per_second": {"r²SCAN+rVV10": 11.2, "rev-vdW-DF2": null, "RPBE": 11.5}}, {"celsius": 600, "log10_per_second": {"r²SCAN+rVV10": 11.5, "rev-vdW-DF2": null, "RPBE": 11.7}}]}]}, "notes": ["In rev-vdW-DF2 the atoms' moments differ much from r²SCAN+rVV10's in the surface before the step, the path's start, the saddle and the path's end.", "In RPBE the atoms' moments differ much from r²SCAN+rVV10's in the surface before the step, the path's start, the saddle and the path's end."], "states": {"about": "All of these are r²SCAN+rVV10's, unless a key names another method. An atom's number is its place in the cell, and a bonded neighbour is any atom within about 1.3 times the sum of the covalent radii, which at a saddle can be a mere contact. Energies count from the surface before the step, with any arriving gas far away. An imaginary wavenumber is from DFT's curvature along a direction that the optimiser's model gave, so its size is a lower limit. Stiff vibrations are the harmonic ones above 1300 cm⁻¹, of the atoms around the reacting bonds alone. Atoms' moments are Hirshfeld's. Where a molecule has no bound empty level, its LUMO is a state of its box. A d band's centre is taken from 10 eV below the Fermi level to 5 eV above. The dipole is the whole cell's, and is positive where its positive end is on top.", "in_order": [{"state": "the surface before the step", "is": "a minimum", "bonded_neighbours_Å": {"Ru79": "O67 1.85, O101 1.97, O93 1.97, O100 1.97, O91 1.97", "Ru80": "O68 1.85, O102 1.97, O91 1.97, O101 1.97, O92 1.97"}, "bader_charges_e": {"Ru79": 1.74, "Ru80": 1.74}, "moments_muB": {"cell": 10.12, "Ru79": -0.88, "Ru80": -0.88}, "work_function_eV": 5.67, "d_band_centres_from_the_fermi_level_eV": {"Ru79": -1.42, "Ru80": -1.42}, "cell's_moment_by_method_muB": {"r²SCAN+rVV10": 10.1, "rev-vdW-DF2": 6.4, "RPBE": 7.6}, "dipole_e_Å": 0.07}, {"state": "the arriving gas", "is": "a molecule of CF₄", "lengths_Å": {"F110–C109": 1.32}, "bonded_neighbours_Å": {"C109": "F111 1.32, F110 1.32, F113 1.32, F112 1.32", "F110": "C109 1.32"}, "bader_charges_e": {"C109": 2.66, "F110": -0.66}, "homo_lumo_gap_eV": {"r²SCAN+rVV10": 10.81}}, {"state": "the path's start", "is": "a minimum", "energy_eV": -0.52, "lengths_Å": {"F110–C109": 1.36, "Ru79–F110": 4.12, "Ru80–C109": 3.48}, "bonded_neighbours_Å": {"Ru79": "O67 1.85, O91 1.97, O101 1.97, O100 1.97, O93 1.98", "Ru80": "O68 1.86, O92 1.97, O102 1.98, O91 1.98, O101 1.98", "C109": "F111 1.30, F113 1.31, F112 1.33, F110 1.36", "F110": "C109 1.36"}, "bader_charges_e": {"Ru79": 1.74, "Ru80": 1.75, "C109": 2.65, "F110": -0.66, "sum over the atoms from the gas": 0.01}, "moments_muB": {"cell": 10.14, "Ru79": -0.88, "Ru80": -0.82, "C109": 0.0, "F110": 0.0}, "work_function_eV": 5.33, "dipole_e_Å": 0.3}, {"state": "the saddle", "is": "a saddle", "energy_eV": 1.03, "lengths_Å": {"F110–C109": 2.04, "Ru79–F110": 3.76, "Ru80–C109": 3.45}, "imaginary_wavenumber_per_cm": 231, "stiff_vibrations_per_cm": [1342], "bonded_neighbours_Å": {"Ru79": "O67 1.85, O91 1.96, O101 1.96, O93 1.98, O100 1.98", "Ru80": "O68 1.91, O102 1.97, O92 1.97, O101 1.99, O91 1.99, F110 1.94", "C109": "F111 1.29, F113 1.29, F112 1.36", "F110": "Ru80 1.94"}, "bader_charges_e": {"Ru79": 1.76, "Ru80": 1.91, "C109": 2.16, "F110": -0.57, "sum over the atoms from the gas": -0.38}, "moments_muB": {"cell": 10.62, "Ru79": -0.92, "Ru80": -0.99, "C109": 0.39, "F110": -0.02}, "work_function_eV": 5.62, "dipole_e_Å": 0.11, "other_bonds_since_the_reactants": "Ru82–F112 formed"}, {"state": "the path's end", "is": "a minimum", "energy_eV": 0.94, "lengths_Å": {"F110–C109": 2.44, "Ru79–F110": 3.65, "Ru80–C109": 3.64}, "bonded_neighbours_Å": {"Ru79": "O67 1.84, O101 1.96, O91 1.96, O93 1.98, O100 1.98", "Ru80": "F110 1.89, O68 1.93, O92 1.98, O102 1.98, O101 1.99, O91 1.99", "C109": "F111 1.30, F113 1.30, F112 1.39", "F110": "Ru80 1.89"}, "bader_charges_e": {"Ru79": 1.77, "Ru80": 1.96, "C109": 2.01, "F110": -0.6, "sum over the atoms from the gas": -0.57}, "moments_muB": {"cell": 10.76, "Ru79": -0.92, "Ru80": -1.13, "C109": 0.6, "F110": -0.06}, "work_function_eV": 5.92, "dipole_e_Å": -0.09, "other_bonds_since_the_reactants": "Ru80–F110 and Ru82–F112 formed"}]}, "structures": {"about": "Positions in Å of the reacting groups and the atoms that hold them, with the vacuum along +z. The minima and saddles are r²SCAN+rVV10's. The slab is periodic in its plane, so two bonded atoms may be printed a cell apart.", "the path's start": "O67 7.89 6.10 11.56; O68 10.45 4.36 11.58; Ru79 7.89 6.10 13.42; Ru80 10.46 4.35 13.43; Ru82 13.03 2.62 13.42; O91 9.84 6.23 13.60; O92 12.42 4.49 13.56; O93 7.28 7.97 13.62; O100 5.93 5.97 13.62; O101 8.49 4.23 13.61; O102 11.07 2.48 13.58; C109 11.34 3.42 16.67; F110 10.64 4.26 15.87; F111 10.65 2.33 16.86; F112 12.50 3.12 16.08; F113 11.58 4.04 17.80", "the saddle": "O67 7.88 6.10 11.55; O68 10.45 4.36 11.60; Ru79 7.89 6.09 13.40; Ru80 10.46 4.35 13.51; Ru82 13.03 2.61 13.42; O91 9.84 6.24 13.58; O92 12.43 4.48 13.57; O93 7.29 7.96 13.62; O100 5.93 5.96 13.62; O101 8.48 4.23 13.58; O102 11.07 2.47 13.57; C109 11.87 3.20 16.45; F110 10.49 4.33 15.46; F111 11.13 2.26 16.95; F112 12.93 2.67 15.78; F113 12.28 4.07 17.31", "the path's end": "O67 7.88 6.10 11.55; O68 10.45 4.36 11.61; Ru79 7.89 6.10 13.39; Ru80 10.45 4.36 13.54; Ru82 13.03 2.61 13.43; O91 9.83 6.25 13.57; O92 12.43 4.48 13.59; O93 7.28 7.96 13.61; O100 5.93 5.97 13.61; O101 8.47 4.23 13.57; O102 11.07 2.48 13.59; C109 12.22 3.15 16.49; F110 10.40 4.39 15.43; F111 11.58 2.26 17.20; F112 13.17 2.51 15.71; F113 12.80 4.06 17.22"}, "notes_on_the_results": {"doubts": ["This slab's lowest state is magnetic in r²SCAN+rVV10, and more weakly so in RPBE, which wasn't checked against a measurement."]}, "run_times": ["search for the step's paths with the learned potential PET-MAD and D3(BJ) (113 atoms): 2,079 s on 16 vCPUs (Intel Xeon).", "starts for a second search with the learned potential PET-MAD and D3(BJ) (113 atoms): 331 s on 8 vCPUs (AMD EPYC).", "searches for saddles and their ends with a learned potential, and not DFT (113 atoms): 67 s on one shared H100.", "single points on a second search's paths with the learned potential PET-MAD and D3(BJ) (113 atoms): 70 s on 4 vCPUs (AMD EPYC).", "r²SCAN+rVV10 relaxation, with the learned potential PET-MAD choosing the steps, 6 runs (108 to 113 atoms): 624 to 1,505 s each on 32 vCPUs (AMD EPYC, AMD EPYC 9755, Intel Xeon).", "r²SCAN+rVV10 single point, with a search for lower electronic states, 9 runs (108 to 113 atoms): 378 to 1,146 s each on 32 vCPUs (AMD EPYC, AMD EPYC 9755, Intel Xeon).", "r²SCAN+rVV10 relaxation of a molecule in the DFT code, with the learned potential PET-MAD choosing the steps (5 atoms): 15 s on 8 vCPUs (AMD EPYC).", "r²SCAN+rVV10 single point of a molecule in the DFT code, with a search for lower electronic states (5 atoms): 16 s on 8 vCPUs (AMD EPYC).", "r²SCAN+rVV10 search for saddles and their ends in the DFT code, with the learned potential PET-MAD choosing the steps (113 atoms): 11,251 s on 32 vCPUs (AMD EPYC).", "rev-vdW-DF2 single point, with a search for lower electronic states, 2 runs (108 to 113 atoms): 358 to 525 s each on 32 vCPUs (AMD EPYC, AMD EPYC 9755).", "RPBE single point, with a search for lower electronic states, 2 runs (108 to 113 atoms): 225 to 478 s each on 32 vCPUs (AMD EPYC, AMD EPYC 9755).", "rev-vdW-DF2 single point of a molecule in the DFT code, with a search for lower electronic states (5 atoms): 10 s on 8 vCPUs (AMD EPYC).", "RPBE single point of a molecule in the DFT code, with a search for lower electronic states (5 atoms): 5 s on 8 vCPUs (AMD EPYC).", "rev-vdW-DF2 single points on 3 structures in the DFT code, with a search for lower electronic states (113 atoms): 1,582 s on 32 vCPUs (Intel Xeon).", "RPBE single points on 3 structures in the DFT code, with a search for lower electronic states (113 atoms): 594 s on 32 vCPUs (AMD EPYC).", "r²SCAN+rVV10 force constants by finite differences in the DFT code, 4 runs (108 to 113 atoms): 6,264 to 7,329 s each on 32 vCPUs (AMD EPYC, Intel Xeon).", "r²SCAN+rVV10 force constants by finite differences in the DFT code (5 atoms): 65 s on 8 vCPUs (AMD EPYC)."]}